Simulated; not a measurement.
{"formula": "Pd3In", "space_group": "I4/mmm", "property": "surface energy and work function", "of": {"face": "(1 0 1)", "terminations": ["Pd, with Pd at 0.90 Å and In at 1.81 Å beneath it as cut", "Pd, with In at 0.90 Å beneath it as cut"]}, "method": {"name": "r²SCAN on a slab", "program": "dft", "known_error": "In our r²SCAN tests, work functions were 0.2 eV too low on average and up to 0.7 (37 faces of 16 crystals), and five elements' mean surface energies within 21% of measurement; compounds' are untested."}, "notes": ["The surface stress is rough: in our test on one face of a metal, it went from 0.8 to 1.9 N/m with the mesh and the thickness.", "The cut breaks 33.9 Pd–Pd (2.79 to 2.91 Å) and 22.6 Pd–In (2.79 to 2.91 Å) bonds per nm², for the two new faces together.", "The slab's two sides differ, so its energy and stress are their means, and any pair of numbers is in the order of the terminations.", "The slab is bare and stoichiometric. A learned potential (PET-OMat) chose its cut and starting positions, from which r²SCAN relaxed it, with its middle held. A reconstruction may have been missed, and no other thickness was tried."], "caution": "The crystal's structure or ground state is in some doubt; see the notes after the results.", "structure": {"cell": {"a": 4.122, "c": 7.527}, "sites": [["Pd", "2a", 0, 0, 0], ["Pd", "4d", 0, 0.5, 0.25], ["In", "2b", 0, 0, 0.5]], "relaxed_in": "r²SCAN", "starting_structure": "a calculated one from the Materials Project", "slab": {"atoms": 16, "thickness_A": 14.5, "surface_cell": {"a": 4.12, "b": 4.76, "gamma": 115.7}}}, "values": {"mean_surface_energy_J_per_m2": 1.61, "work_function_eV": [4.62, 4.36], "mean_tensile_surface_stress_averaged_over_directions_N_per_m": 1.3, "outer_atoms_move_out_from_slab_middle_A": [{"Pd": -0.18}, {"Pd": -0.15}]}, "ground_state": {"method": "r²SCAN", "program": "dft", "energy_above_hull_meV_per_atom": 6, "magnetic_order": "none"}, "notes_on_the_results": {"notes": ["Another cut of this face gives 1.59 J/m².", "The remaining notes are on the crystal's structure and ground state.", "The crystal lies 6 meV per atom above another structure of this formula, one from the Materials Project in space group I4/mmm too but with its atoms arranged differently."]}, "run_times": {"this_property": ["The learned potential PET-OMat, first guess at the structure, which DFT may not use (4 atoms): 6 s on 4 vCPUs (AMD EPYC).", "The learned potential PET-OMat, screening and relaxations of candidate slabs, 3 runs (at most 112 atoms): from 23 s (1 face) to 70 s (13 faces) on 16 vCPUs, summing to 2.2 min.", "r²SCAN relaxation in a fixed cell, 4 runs (cell with vacuum): from 44 s (16 atoms, 81 k-points, 4 steps) to 3.7 min (32 atoms, 40 k-points, 3 steps) on 16 vCPUs, summing to 8.1 min.", "r²SCAN single point, 4 runs: from 34 s (8 atoms, 1,728 k-points) to 2.1 min (32 atoms, 96 k-points, cell with vacuum) on 16 vCPUs, summing to 4.3 min.", "r²SCAN single point, 4 runs: from 57 s (4 atoms, 3,528 k-points) to 96 s (16 atoms, 196 k-points, cell with vacuum) on 4 vCPUs (Intel Xeon), summing to 5.1 min.", "Together these used 4.2 vCPU-hours.", "These runs were for 4 cuts of its faces together."]}}